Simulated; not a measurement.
{"formula": "Cr2Mn4Zn3C3", "space_group": "C2/c", "property": "orbital make-up of the electronic states", "method": {"name": "r²SCAN, with Löwdin's projections of the states", "program": "our DFT code", "known_error": "In our tests on 61 crystals, our DFT code and VASP agreed within 0.05 eV on a centre and 1 point on a share nine times in ten, but another choice of orbitals often changes a share by 10 to 60% of itself, and typically moves a centre by 0.1 eV, or by 0.3 for an early metal's d and 0.7 for a metal's p."}, "notes": ["Our DFT code projects the states on free atoms' orbitals, made orthogonal by Löwdin's method, and our own script averages over energy, so counts and shares are approximate.", "A shell's centre is the mean energy of the middle 80% of its filled states, over all its element's atoms, and its marks are the means around their 10% and 90% points. Its count includes its share of the bonds, so a formally empty shell has one too.", "In our tests against measurement (in arXiv:1505.05245 and arXiv:2007.11150), r²SCAN put the d states of Zn and Cd 1.6 to 3.2 eV too high.", "Energies are from the Fermi level, and states are counted down to −12 eV, or −17 for Cr 3d, Zn 3d and C 2p. A shell may have gaps between its marks, so its centre is a mean and needn't be a level. Weight in a distant band can pull a mark far out, and the centre too.", "Densities of states are of both spins, and are converged to about 5%, except beside narrow peaks and in dips. Those at the Fermi level are averaged over about 0.1 eV, so beside a steep edge they take in its tail.", "The rest of the states lies in shells that aren't named, such as most elements' outer s, or in no orbital, as between the atoms. Most metals' empty p shells aren't projected on, so their neighbours' counts and shares take in part of that weight.", "The remaining notes are on the crystal's structure and ground state.", "r²SCAN puts the magnetic metals Cr, Fe and Co too low in energy beside many of their compounds, so one that has been made can seem unstable, most of all where that element is among its competing phases.", "r²SCAN can give a metal moments that are too large, or that the real one lacks, and can choose the wrong order."], "structure": {"cell": {"a": 8.636, "b": 4.91, "c": 13.219, "beta": 102.49}, "sites": [["Cr", "8f", 0.055, 0.0834, 0.9151], ["Mn", "8f", 0.1124, 0.4188, 0.084], ["Mn", "8f", 0.2191, 0.4165, 0.4106], ["Zn", "4e", 0, 0.5694, 0.25], ["Zn", "8f", 0.1731, 0.0894, 0.2496], ["C", "4c", 0.25, 0.25, 0], ["C", "8f", 0.0838, 0.2485, 0.4997]], "relaxed_in": "r²SCAN", "starting_structure": "a calculated one from the Open Quantum Materials Database"}, "values": {"filled_shells": {"Cr 3d": {"electrons_per_atom": 5.2, "centre_eV": -2.47, "lower_mark_eV": -6.4, "upper_mark_eV": -0.5}, "Mn 3d": {"electrons_per_atom": 5.7, "centre_eV": -2.75, "lower_mark_eV": -5.5, "upper_mark_eV": -0.8}, "Zn 3d": {"electrons_per_atom": 10.0, "centre_eV": -7.36, "lower_mark_eV": -7.7, "upper_mark_eV": -6.9}, "C 2p": {"electrons_per_atom": 3.4, "centre_eV": -4.7, "lower_mark_eV": -6.7, "upper_mark_eV": -1.6}}, "states_at_the_fermi_level_per_eV_per_atom": 0.25, "mean_states_per_eV_per_atom_in_ranges_from_the_fermi_level": {"−1.5 to 0 eV": 0.63, "−0.3 to 0 eV": 0.44, "0 to 0.3 eV": 0.38, "0 to 1.5 eV": 0.52}, "shares_at_the_fermi_level_percent": {"Mn 3d": 41, "Cr 3d": 37, "C 2p": 6, "Zn 3d": 1, "the rest": 16}, "states_at_the_fermi_level_per_eV_per_atom_of_its_element": {"Cr 3d": 0.55, "Mn 3d": 0.31, "Zn 3d": 0.005, "C 2p": 0.059}}, "ground_state": {"method": "r²SCAN", "program": "our DFT code", "energy_above_hull_meV_per_atom": 45, "magnetic_order": "antiferromagnetic"}, "notes_on_the_results": {"notes": ["Within 1.5 eV of the Fermi level the density of states, per eV and atom and averaged over about 0.1 eV, is highest (0.85) at −1.20 eV. Within 1.5 eV of the Fermi level it is lowest (0.25) at the Fermi level."]}, "run_times": {"this_property": ["Our DFT code, r²SCAN single point with density of states (24 atoms, 9×9×9 k-mesh, 16×16×16 k-mesh for the density of states, spin-polarised): 44 min on 16 vCPUs (Intel Xeon)."]}}